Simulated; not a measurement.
{"formula": "Ti3TaCo2", "space_group": "P4/mmm", "property": "electric field gradients and quadrupole couplings", "method": {"name": "r²SCAN", "program": "dft", "known_error": "In our tests on 74 crystals, none a known magnet or with a U, 83 quadrupole couplings lay typically 10% from the measured ones, but small ones can be far off, and in four salts with nearly degenerate d orbitals Fe's Mössbauer splittings were mostly 1.6 to 3 times too large."}, "notes": ["The gradients are for atoms at rest. Vzz is the tensor's principal value of largest size. A coupling is the size of eQVzz/h, for the isotope's tabulated quadrupole moment Q (Stone, IAEA, INDC(NDS)-0833, 2021). A site's number counts its element's sites in the structure's order.", "Spin–orbit coupling is left out, which can move the gradients at and beside Ta. In our tests it moved some heavy elements' by next to nothing, and Bi's in Bi₂Se₃ by over half.", "The gradients are those of the magnetic state, whose order, uneven filling of the orbitals or slight distortion can give a site a gradient or an asymmetry that the structure's symmetry forbids. Where it makes a site's atoms differ, the largest is given. An NQR line leaves out the hyperfine field of that order, which would split it.", "The remaining notes are on the crystal's structure and ground state.", "r²SCAN puts the magnetic metals Cr, Fe and Co too low in energy beside many of their compounds, so one that has been made can seem unstable, most of all where that element is among its competing phases.", "r²SCAN can give a metal moments that are too large, or that the real one lacks, and can choose the wrong order."], "caution": "Some of these results are doubtful; see the notes after them.", "values": {"sites": {"Ti1": {"Vzz_1e21_V_per_m2": -0.17, "asymmetry": 0.0, "isotope": "49Ti", "quadrupole_coupling_size_MHz": 1.01, "highest_NQR_line_MHz": 0.216}, "Ti2": {"Vzz_1e21_V_per_m2": 0.5, "asymmetry": 0.0, "isotope": "49Ti", "quadrupole_coupling_size_MHz": 2.99, "highest_NQR_line_MHz": 0.641}, "Ta": {"Vzz_1e21_V_per_m2": 2.74, "asymmetry": 0.0, "isotope": "181Ta", "quadrupole_coupling_size_MHz": 210, "highest_NQR_line_MHz": 45.0}, "Co": {"Vzz_1e21_V_per_m2": -0.54, "asymmetry": 0.0, "Vzz_axis": "along c", "isotope": "59Co", "quadrupole_coupling_size_MHz": 5.45, "highest_NQR_line_MHz": 1.17}}}, "structure": {"cell": {"a": 2.984, "c": 9.944}, "sites": [["Ti", "1a", 0, 0, 0], ["Ti", "2g", 0, 0, 0.3023], ["Ta", "1d", 0.5, 0.5, 0.5], ["Co", "2h", 0.5, 0.5, 0.1513]], "relaxed_in": "r²SCAN", "starting_structure": "a calculated one from the Alexandria database"}, "ground_state": {"method": "r²SCAN", "program": "dft", "energy_above_hull_meV_per_atom": 27, "magnetic_order": "ferromagnetic", "kind_of_order_is_decided_in_this_method": false}, "notes_on_the_results": {"notes": ["By Löwdin's projections, Co's d orbitals hold 7.80 electrons, and dxy + dx²−y² − (dxz + dyz)/2 − dz² is 0.00, with z along the axis of Vzz. These counts move charge from anions to cations, so they compare only between sites with like neighbours, and to about 0.03 electron. A positive imbalance makes Vzz more positive, but uneven p orbitals, which aren't counted, often outweigh it.", "At Ti1, Ti2 and Ta, a coarser mesh of k-points may change the gradient by up to a quarter, or by 0.04 × 10²¹ V/m² where it is small.", "The remaining notes are on the crystal's structure and ground state.", "The magnetic order is undecided, since the lowest states are too close to rank with confidence."]}, "run_times": {"this_property": ["r²SCAN single point with electric field gradients, 2 runs (6 atoms, spin-polarised): 24 s (2,048 k-points) and 44 s (4,332 k-points) on 16 vCPUs (AMD EPYC).", "r²SCAN single point (6 atoms, 1,152 k-points, spin-polarised): 59 s on 4 vCPUs (AMD EPYC).", "Together these used 22 vCPU-minutes."]}}